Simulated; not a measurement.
{"formula": "La4P3", "space_group": "R-3m", "property": "a calculation that gave no result", "of": {"calculation": "magnetocrystalline anisotropy", "settings": {"functional": "r2SCAN", "self-consistent": false}}, "method": {"name": "magnetocrystalline anisotropy, for the crystal as relaxed in r²SCAN+rVV10", "program": "dft"}, "notes": ["The remaining notes are on the crystal's structure and ground state.", "r²SCAN+rVV10 can give a metal moments that are too large, or that the real one lacks, and can choose the wrong order."], "structure": {"cell": {"a": 4.235, "c": 41.511}, "sites": [["La", "6c", 0, 0, 0.1233], ["La", "6c", 0, 0, 0.3744], ["P", "3a", 0, 0, 0], ["P", "6c", 0, 0, 0.2479]], "relaxed_in": "r²SCAN+rVV10", "starting_structure": "a calculated one from the Alexandria database"}, "ground_state": {"method": "r²SCAN+rVV10", "program": "dft", "energy_above_hull_meV_per_atom": 37, "magnetic_order": "ferromagnetic"}, "notes_on_the_results": {"notes": ["The anisotropy is not settled, since the spins' response to spin–orbit coupling could not be solved.", "The remaining notes are on the crystal's structure and ground state.", "Another structure of this formula, one built by analogy in space group I-43d, lies 21 meV per atom below the crystal."]}, "run_times": {"this_calculation": ["r²SCAN single point with force-theorem magnetic anisotropy, stopped by an error, 2 runs (7 atoms, 196 k-points, spin-polarised): 35 to 36 s each on 16 vCPUs (AMD EPYC)."]}}